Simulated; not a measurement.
{"formula": "Ca2ScWO6", "space_group": "P2_1/c", "property": "lattice thermal conductivity", "of": {"temperature_K": 600}, "method": {"name": "the phonons' Boltzmann equation with three-phonon, four-phonon and isotope scattering but none by spins, and wave-like tunnelling between branches, on forces from r²SCAN+U", "program": "The DFT code, phono3py 4.13 and FourPhonon 1.3, with our own scripts for the force constants", "known_error": "Our test against measurement left out runs that failed such a check."}, "notes": ["The crystal is taken as perfectly ordered, and any mixing of its elements on one kind of site, as in a solid solution, would usually lower the conductivity, and greatly if their masses differ widely.", "The forces are those of the ferromagnetic state that was calculated, at 0 K. Heat that the spins carry is left out, and so is their scattering of phonons. That scattering would lower the lattice's part, above all where the spins are disordered. In our test at 300 K, MnF₂, MnO and MnTe, and NiO and Fe₂O₃ with a U, came out at 0.7 to 1.4 times their measured conductivities, but Cr₂O₃ at 3.4 times.", "An element's sites are numbered in the order in which the structure lists them.", "Wavevectors q are in the reciprocal axes of the conventional cell.", "The values leave out spin–orbit coupling.", "The remaining notes are on the crystal's structure and ground state.", "The gap in r²SCAN+U may be too narrow, but a U on Mo or W can also open a gap in a crystal that is really a metal.", "The magnetic orders were compared without spin–orbit coupling, which is strong on W, and can change which is lowest.", "r²SCAN+U can choose the wrong magnetic order, or give one to a crystal that really has none.", "A U can give moments to a compound with one d electron that really has none, as it does the metal SrVO₃, and VO₂, whose ions really pair."], "caution": "Some of these results are doubtful; see the notes after them.", "values": {"conductivity_W_per_m_K": null}, "structure": {"cell": {"a": 5.461, "b": 5.633, "c": 9.631, "beta": 125.2}, "sites": [["Ca", "4e", 0.2435, 0.0533, 0.752], ["Sc", "2a", 0, 0, 0], ["W", "2d", 0.5, 0, 0.5], ["O", "4e", 0.1674, 0.1874, 0.4554], ["O", "4e", 0.2552, 0.7044, 0.4486], ["O", "4e", 0.3504, 0.0324, 0.2556]], "relaxed_in": "r²SCAN+U (U = 3 eV on W)", "starting_structure": "a calculated one from the Alexandria database"}, "ground_state": {"method": "r²SCAN+U", "program": "dft", "energy_above_hull_meV_per_atom": 18, "magnetic_order": "ferromagnetic", "kind_of_order_is_decided_in_this_method": false}, "notes_on_the_results": {"notes": ["The conductivity isn't settled, since the fitted force constants miss the cubic forces by 37.6%, where the limit is 25%. That is a failure of the fit, which in a magnet or a metal can come of the electrons changing their state as the atoms move.", "The solution itself came to 2.49 W/(m K), as a mean over directions. That and the figures below may be far off, and count as no values. The force constants were fitted to the forces in 70 randomly displaced supercells, with Born charges found by perturbation theory with PBEsol+U, on the crystal as relaxed in that, with a U of 6.2 eV on W.", "By direction, the solution came to 2.48 W/(m K) along a, 2.23 along b and 2.78 along c.", "The heat capacity is 3.21 MJ/(m³ K). In displacements as large as classical thermal motion's, the cubic forces are 23% of the harmonic ones. The strongest bonds set that figure, which says little of a loosely held atom. Over all the modes, most of which carry little heat, the phonons' widths are on average 5.8% of their frequencies. Four-phonon collisions make 14% of the scattering of those that carry the heat.", "Half of the heat is carried by phonons below 68 cm⁻¹, and nine tenths below 236, in a spectrum that reaches 804. Half is carried by free paths of over 12 nm, in modes that hold 0.47% of the heat capacity. Half is carried by phonons that are faster than 3.4 km/s, and half by those that live longer than 3.0 ps. These medians follow whichever modes still carry the heat, so more scattering can raise them.", "By frequency, in steps of 50 cm⁻¹ from zero, the shares of the heat are 24, 48, 11, 5, 3, 3 and 2%, with 5% above 350. By branch, counted from the lowest at each wavevector, the first 6 carry 23, 24, 26, 3, 4 and 1%, and the other 54 together 19%.", "These are the 8 modes with the largest shares of the heat on this mesh of 315 wavevectors, each with its number of equivalent wavevectors, its frequency, speed and lifetime, and their joint share: branch 3 at q = (1/9, 0, −1/45), ×2, 53 cm⁻¹, 6.7 km/s, 9.4 ps, 4.5%; branch 3 at q = (1/9, 0, −2/9), ×2, 55 cm⁻¹, 6.4 km/s, 9.2 ps, 4.2%; branch 2 at q = (0, 0, 1/5), ×2, 38 cm⁻¹, 4.2 km/s, 21 ps, 4.2%; branch 3 at q = (0, 0, 1/5), ×2, 60 cm⁻¹, 6.7 km/s, 6.6 ps, 3.3%; branch 3 at q = (0, 1/7, 1/5), ×4, 80 cm⁻¹, 6.2 km/s, 3.9 ps, 3.0%; branch 3 at q = (0, 1/7, 0), ×2, 55 cm⁻¹, 6.2 km/s, 4.8 ps, 2.3%; branch 3 at q = (1/9, 1/7, −1/45), ×4, 79 cm⁻¹, 6.2 km/s, 2.8 ps, 2.1%; branch 3 at q = (1/9, 1/7, −2/9), ×4, 79 cm⁻¹, 6.0 km/s, 2.8 ps, 2.1%. The modes nearest Γ also stand for the longer waves that the mesh misses, so their shares, and those of the lowest frequencies, depend on the mesh.", "It would be 13% higher without four-phonon scattering, the same with one isotope of each element, and the same by relaxation times. Tunnelling between modes gives 32% of it, or 0.79 W/(m K), which is left out of the shares of the heat above. Our own correction for the longest sound waves, which phono3py's mesh samples poorly, gives 12% of the conductivity. In grains of 100 nm, whose walls scatter every phonon, it is 2.19 W/(m K), or 88% as much. That includes 0.79 W/(m K) of tunnelling, which was calculated again with the walls' scattering added to the modes' widths. Of the heat in those grains, tunnelling aside, half is carried below 79 cm⁻¹ and nine tenths below 267, and the lowest three branches carry 67%. With tunnelling, the conductivity within such a grain is 2.18 W/(m K) along a, 2.05 along b and 2.35 along c. Tunnelling isn't calculated again for the mean values without four-phonon scattering and with one isotope of each element, but is held at 0.79 W/(m K).", "By the fitted force constants, the lowest optical mode at Γ is 103 cm⁻¹, moving the atoms mostly along a, with 64% of its kinetic energy on W, 21% on O (12% on O1) and 11% on Ca; and the lowest mode of the waves that double the cell, at q = (0, 0, 1/2), is 73 cm⁻¹, moving the atoms mostly along b, with 49% of its kinetic energy on W, 22% on O, 18% on Ca and 11% on Sc. A mode can be low because its atoms are heavy, so these shares needn't show which atom is held most loosely.", "At 600 K its phonons are strongly damped. Heat then also shifts their frequencies, which is left out, and can change the value by a third or more.", "A separate calculation of its harmonic spectrum, by frozen waves, found no imaginary mode at its own wavevectors.", "The remaining notes are on the crystal's structure and ground state.", "The lowest calculated mixture of competing phases rests on the fitted energy of W, with which that metal's compounds are usually off by 0.1 eV for each of its atoms, and seldom by over 0.3. Alloys and other metal-rich compounds of W are left out in r²SCAN+U, and one of them might lower the mixture.", "The magnetic order is undecided, since the lowest states are too close to rank with confidence.", "The gap depends on the order: in r²SCAN+U and on the same k-points, another state, with opposed spins and no net moment, has a gap that is 0.32 eV wider."]}, "run_times": {"this_property": ["Drawing of randomly displaced supercells: 2 s on 4 vCPUs (AMD EPYC).", "r²SCAN+U single point, 74 runs (spin-polarised): from 33 s (60 atoms, 12 k-points) to 6.2 min (100 atoms, 2×2×2 k-mesh) on 16 vCPUs, summing to 1.9 h.", "PBEsol+U single point, 4 runs (20 atoms, spin-polarised): from 10 s (24 k-points, light settings) to 18 s (36 k-points) on 4 vCPUs (AMD EPYC), summing to 53 s.", "PBEsol+U single point (20 atoms, 160 k-points, spin-polarised): 16 s on 16 vCPUs (AMD EPYC).", "PBEsol+U search for the lowest filling of the orbitals, 2 runs (20 atoms, 12 k-points, spin-polarised, light settings): 13 s to 1.9 min each on 4 vCPUs (AMD EPYC).", "PBEsol+U relaxation (20 atoms, 36 k-points, spin-polarised, 7 steps): 15 s on 16 vCPUs (AMD EPYC).", "PBEsol+U single point with band energies, 4 runs (20 atoms, 160 k-points, spin-polarised): from 15 s (bands at 10 k-points) to 23 s (bands at 92 k-points) on 16 vCPUs (AMD EPYC), summing to 71 s.", "PBEsol+U DFPT permittivity and Born charges with their ground state (20 atoms, 75 k-points, further k-points of its own for the field's response, spin-polarised): 92 s on 16 vCPUs (AMD EPYC).", "phono3py and FourPhonon, phonon Boltzmann transport with three-phonon scattering and randomly sampled four-phonon processes, after a fit of force constants to given forces (20 atoms, 315 three-phonon q-points): 5.2 min on 16 vCPUs (AMD EPYC).", "Together these used 32 vCPU-hours."]}}